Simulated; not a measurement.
{"series": "Guests put into the same voids of amorphous Ta₅₀N₃₂O₁₈, in which only the guest changes", "guest": "Mg", "host": "amorphous Ta₅₀N₃₂O₁₈", "what": "One extra Mg atom, put in turn into each cell's roomiest void and the roomiest that lies 4.5 Å or more from that, and the lowest way that was found out of the place in which it comes to rest. That can be the site of a host atom, which it has pushed away. These are single hops, often uphill or with neighbours moving too, and not a path across the film.", "method": "Plane-wave PAW DFT in our DFT code, in neutral cells at the host's own lattice, with a Gaussian smearing of 0.1 eV and no vibrational terms. r²SCAN relaxed the atoms to about 0.025 eV/Å, and ran climbing-image elastic bands to 0.06, at the one k-point (¼, ¼, ¼) and without the program's default test that a top has only one unstable direction. Its energies are single points with a search for lower electronic states, on a shifted 2×2×2 mesh, with a smooth cutoff centred on 540 eV, and are extrapolated to no smearing. PBEsol and RPBE have the same structures, scaled to the host's volume in that functional, with no relaxation or search of their own, so a very low barrier can come out negative. They start from r²SCAN's state, or for a foreign guest from V to Ni afresh, with a moment on it.", "search": "The learned potential PET-MAD-S 1.6 let the guest fall, up to six times, to any lower state that it found within 2 Å or behind a barrier under 0.3 eV. It then pulled it in up to 16 directions until it rested in a well 2 Å or more away, and relaxed up to six of those paths. r²SCAN ran up to four of the lowest. From r²SCAN's start, another learned potential then made bands to up to 32 points around the guest, and r²SCAN ran up to three of the lowest. Where r²SCAN met a lower start, both searches proposed again from there, for up to six rounds in all. r²SCAN's lowest band from the last start that moves the guest 1.8 Å or more is given, with any that ends in a well preferred.", "definitions": "The solution energy is the cell's with the guest, less the host's and that of an atom of the guest's element. Where the host relaxed to a lower state once the guest was taken out, that state is the reference (host_settled_by_eV). The barrier is the path's top over its start, and the top over the element is the sum of those two. Any settling of the glass along the path counts in its top and end. An element's reference is its crystal, relaxed in each functional: hexagonal close-packed Mg. A rate is (kT/h) exp(−barrier/kT), with that prefactor assumed, for a guest that is already at the start. It ignores the hop back, and so is no rate of diffusion. Neighbours lie within 0.45 Å of the sum of the two covalent radii. Charges and volumes are Bader's, and are null where the program warned of unstable basins at or beside the guest, and for Be, whose charges proved erratic. Moments are Hirshfeld's, and in a host that is otherwise no magnet a small one on the cell alone may be an artefact. atoms_near lists those within 3.6 Å of the guest, by their x, y and z from it in Å. band is at the one k-point, and gives each image's distance of the guest from its start in Å, and its energy in eV. Of the other bands, an unfinished one was usually stopped as too high, so its top is no saddle, and one to no well ends under 0.05 eV below its top. band's_warnings are the program's own codes. estimated_change_at_a_relaxed_volume_eV comes from the pressures and the bulk modulus, and isn't included in any value.", "lab_check": "This missed its check. It rests on three loose measurements of Cu's activation energy, with a mark of 25% on average. The last probably includes the energy of solution, and our mean top over the element is 58% under it. We found no value that we could use for amorphous Ta–N, Ta–Si–N, Ti–Si–N, W–N or a carbide. In 32 scored cases in metallic glasses the same barrier was on average 53% off, and too low in all. So these single hops' barriers and rates shouldn't be taken for those of long-range diffusion. No solution energy was checked.", "known_errors": "Sites differ, so in nitrides and carbides a case's mean solution energy has a standard error of about 0.24 eV (34% of its typical size), and its mean barrier one of 0.23 eV (18%). In other hosts those are 0.16 eV (26%) and 0.18 eV (16%). A missed path leaves a barrier too high, and a missed site leaves a solution energy too high and usually its barrier too low. A settling of the glass that no run exposed counts as binding, and leaves a solution energy too low. The later rounds of the search lowered the first round's top by over 0.1 eV in 161 of 791 voids. In 5% of hops the motion across the top is chiefly the host's, so the barrier of the guest's own step may differ. In 15 cases, a search twice as hard from another seed moved 90 solution energies by a mean of 0.24 eV (31% of their mean size): 22 down and 14 up by over 0.1 eV, and at worst by 2.0. It moved 88 barriers by a mean of 0.29 eV (22% of their mean size): 22 down and 24 up by over 0.1 eV, and at worst by 2.5. It moved those 15 cases' mean barriers by a mean of 0.16 eV (12% of their mean size). Going from the one k-point to the mesh moved 1309 barriers of voids and vacancies by a mean of 0.05 eV (5% of their mean size), and a 3×3×3 mesh then moved 16 voids' barriers by a mean of 0.02 eV (1% of their mean size). VASP's r²SCAN, on the same structures, differed from 23 barriers by a mean of 0.005 eV (0.5% of their mean size). The test of a top's order left 13 voids' barriers unchanged, 12 of them in metallic glasses. Three more, in trial cells of nitrides, gave no comparison, as the repeat found a lower start. No larger cell was tried.", "the_host": {"cells": "3 periodic cells with no surface, chosen from four or five for a low energy and no strong Bragg peak, though so small a cell can be partly ordered or demixed. Learned potentials quenched them from the melt (NEP89, under 1 GPa, at about 100 and 600 K/ps; PET-MAD-S 1.6 at about 300 K/ps), with springs to keep hot anions from pairing. The learned PET-MAD-S 1.6 annealed each briefly and kept whichever of 410 or more local disturbances, swaps of unlike atoms among them, lowered it, and r²SCAN relaxed it to about zero stress. Such a glass can still settle further, and a deposited film can be more porous, less pure or crystalline.", "atoms_in_a_cell": {"N": 36, "O": 20, "Ta": 56}, "in_r²SCAN_without_spin": {"density_g_cm3": 13.16, "one_cell's_rough_bulk_modulus_GPa": 230, "states_at_the_Fermi_level_per_eV_and_atom": 0.28, "mean_Bader_charges_e": {"N": -1.71, "O": -1.29, "Ta": 1.56}}}, "over_the_voids": {"solution_energy_eV": {"count": 6, "mean": {"r²SCAN": -1.34, "PBEsol": -1.31, "RPBE": -0.82}, "r²SCAN's_range": [-2.01, 0.01], "r²SCAN's_standard_error": 0.3, "methods'_agreement_beyond_0.05_eV": {"on_each_member's_sign": {"agree": 5, "disagree": 0, "too_close_to_tell": 1}, "on_each_pair's_order": {"agree": 14, "disagree": 0, "too_close_to_tell": 1}}}, "barrier_eV": {"count": 6, "mean": {"r²SCAN": 1.43, "PBEsol": 1.35, "RPBE": 1.24}, "r²SCAN's_range": [0.55, 2.81], "r²SCAN's_standard_error": 0.34, "methods'_agreement_beyond_0.05_eV": {"on_each_member's_sign": {"agree": 6, "disagree": 0}, "on_each_pair's_order": {"agree": 15, "disagree": 0}}}, "top_over_the_element_eV": {"count": 6, "mean": {"r²SCAN": 0.09, "PBEsol": 0.05, "RPBE": 0.42}, "r²SCAN's_range": [-0.74, 1.4], "r²SCAN's_standard_error": 0.41, "methods'_agreement_beyond_0.05_eV": {"on_each_member's_sign": {"agree": 5, "disagree": 1}, "on_each_pair's_order": {"agree": 13, "disagree": 0, "too_close_to_tell": 2}}}}, "voids": [{"cell": 1, "doubts": ["Some of these results are doubtful; see the notes after them."], "solution_energy_eV": {"r²SCAN": 0.01, "PBEsol": -0.01, "RPBE": 0.24}, "barrier_eV": {"r²SCAN": 1.4, "PBEsol": 1.35, "RPBE": 1.24}, "top_over_the_element_eV": {"r²SCAN": 1.4, "PBEsol": 1.33, "RPBE": 1.48}, "end_over_start_eV": {"r²SCAN": -0.68, "PBEsol": -0.51, "RPBE": -0.53}, "log10_of_the_hop's_rate_per_s": {"100 °C": {"r²SCAN": -6.0, "PBEsol": -5.3, "RPBE": -3.8, "spread": 2.2}, "400 °C": {"r²SCAN": 2.7, "PBEsol": 3.1, "RPBE": 3.9, "spread": 1.2}}, "in_r²SCAN": {"start's_distance_from_the_void_Å": 0.3, "at_the_start": {"neighbours": {"N": {"count": 1, "shortest_Å": 2.21, "mean_Å": 2.21}, "O": {"count": 2, "shortest_Å": 1.94, "mean_Å": 1.97}, "Ta": {"count": 10, "shortest_Å": 2.85, "mean_Å": 3.09}}, "charge_e": 1.66, "volume_Å³": 4.9, "moment_μB": 0.0}, "host_atoms_displaced_over_1_Å_at_the_start": {}, "rise_in_the_cell's_pressure_on_insertion_GPa": 1.38, "estimated_change_at_a_relaxed_volume_eV": {"solution_energy": -0.04, "barrier": -0.03}, "at_the_top": {"neighbours": {"O": {"count": 5, "shortest_Å": 1.99, "mean_Å": 2.1}, "Ta": {"count": 8, "shortest_Å": 2.74, "mean_Å": 3.22}}, "charge_e": 1.73, "volume_Å³": 5.0, "moment_μB": 0.0}, "moving_most_across_the_top": "the guest", "at_the_end": {"neighbours": {"O": {"count": 7, "shortest_Å": 2.03, "mean_Å": 2.15}, "Ta": {"count": 9, "shortest_Å": 3.09, "mean_Å": 3.31}}, "charge_e": 1.77, "volume_Å³": 4.7, "moment_μB": 0.0}, "jump_Å": 2.65, "neighbours_left_behind": 7, "other_atoms_that_moved_over_1_Å": ["Ta 2.6", "O 2.3"], "band": [[0.0, 0.0], [0.6, 0.26], [0.1, 0.15], [0.2, 0.83], [0.5, 0.92], [1.0, 1.36], [1.5, 0.56], [2.6, -0.96], [2.8, -1.12], [2.9, -0.4], [2.6, -0.64]], "band's_warnings": ["neb_end_point"], "other_bands'_tops_eV": ["1.36", "2.31", "2.62 (unfinished)", "2.77 (unfinished)"], "proposed_paths_that_gave_no_band": 1, "moved_with_spin": false, "rise_in_the_cell's_pressure_from_start_to_top_GPa": 0.55}, "notes_on_the_results": {"doubts": ["Between its ends the band dips 0.5 eV below both, so the barrier isn't that of leaving the lowest state on the way."]}}, {"cell": 1, "solution_energy_eV": {"r²SCAN": -1.89, "PBEsol": -1.81, "RPBE": -1.18}, "barrier_eV": {"r²SCAN": 1.15, "PBEsol": 1.06, "RPBE": 0.97}, "top_over_the_element_eV": {"r²SCAN": -0.74, "PBEsol": -0.75, "RPBE": -0.21}, "end_over_start_eV": {"r²SCAN": 1.03, "PBEsol": 0.98, "RPBE": 0.83}, "log10_of_the_hop's_rate_per_s": {"100 °C": {"r²SCAN": -2.6, "PBEsol": -1.4, "RPBE": -0.2, "spread": 2.4}, "400 °C": {"r²SCAN": 4.6, "PBEsol": 5.2, "RPBE": 5.9, "spread": 1.3}}, "in_r²SCAN": {"start's_distance_from_the_void_Å": 3.4, "at_the_start": {"neighbours": {"O": {"count": 4, "shortest_Å": 1.89, "mean_Å": 1.91}, "Ta": {"count": 4, "shortest_Å": 2.77, "mean_Å": 3.15}}, "charge_e": 1.74, "volume_Å³": 4.7, "moment_μB": 0.0, "atoms_near": "O -1.05 1.36 -0.78; O 0.65 -1.25 -1.27; O -0.34 0.04 1.88; O 1.50 1.22 -0.16; Ta 0.20 -2.76 -0.03; N -1.71 -2.29 0.35; O -2.79 0.20 0.85; Ta 0.19 2.93 0.10; N 1.60 -2.23 1.29; N 0.64 2.40 2.09; O 0.84 1.65 -2.68; Ta -2.51 2.31 0.37; Ta -2.04 -0.22 2.78; Ta 1.08 0.75 3.32"}, "host_atoms_displaced_over_1_Å_at_the_start": {}, "rise_in_the_cell's_pressure_on_insertion_GPa": 0.81, "estimated_change_at_a_relaxed_volume_eV": {"solution_energy": -0.01, "barrier": 0.0}, "at_the_top": {"neighbours": {"N": {"count": 1, "shortest_Å": 2.23, "mean_Å": 2.23}, "O": {"count": 4, "shortest_Å": 1.84, "mean_Å": 2.17}, "Ta": {"count": 4, "shortest_Å": 2.78, "mean_Å": 3.04}}, "charge_e": 1.75, "volume_Å³": 5.2, "moment_μB": 0.0, "atoms_near": "O -0.08 1.84 0.02; O 1.64 -0.83 -0.38; N -0.72 -1.82 1.08; O -0.90 0.31 -2.27; O -1.83 0.61 1.58; O 0.61 0.39 2.58; Ta 1.23 -2.34 0.88; Ta -2.55 -1.12 0.56; O 2.46 1.62 0.65; Ta -0.42 2.45 -1.94; O -0.11 -2.93 -1.28; O 1.76 2.06 -1.88; Ta -1.56 2.74 1.20; N -3.39 0.82 -0.39; Ta 1.16 3.27 0.93"}, "moving_most_across_the_top": "the guest", "at_the_end": {"neighbours": {"O": {"count": 3, "shortest_Å": 1.88, "mean_Å": 1.93}, "Ta": {"count": 8, "shortest_Å": 2.87, "mean_Å": 3.23}}, "charge_e": 1.72, "volume_Å³": 5.2, "moment_μB": 0.0}, "jump_Å": 2.82, "neighbours_left_behind": 6, "other_atoms_that_moved_over_1_Å": [], "band": [[0.0, 0.0], [0.7, 0.51], [1.3, 1.2], [1.7, 1.01], [2.0, 0.99], [2.5, 1.12], [2.8, 1.11]], "band's_warnings": ["neb_end_point"], "other_bands'_tops_eV": ["1.20"], "moved_with_spin": false, "rise_in_the_cell's_pressure_from_start_to_top_GPa": 0.05}}, {"cell": 2, "solution_energy_eV": {"r²SCAN": -2.01, "PBEsol": -1.87, "RPBE": -1.3}, "barrier_eV": {"r²SCAN": 1.93, "PBEsol": 1.62, "RPBE": 1.41}, "top_over_the_element_eV": {"r²SCAN": -0.09, "PBEsol": -0.24, "RPBE": 0.11}, "end_over_start_eV": {"r²SCAN": 1.54, "PBEsol": 1.32, "RPBE": 1.04}, "log10_of_the_hop's_rate_per_s": {"100 °C": {"r²SCAN": -13.1, "PBEsol": -9.0, "RPBE": -6.2, "spread": 6.9}, "400 °C": {"r²SCAN": -1.3, "PBEsol": 1.0, "RPBE": 2.6, "spread": 3.9}}, "in_r²SCAN": {"start's_distance_from_the_void_Å": 0.4, "at_the_start": {"neighbours": {"O": {"count": 5, "shortest_Å": 2.0, "mean_Å": 2.08}, "Ta": {"count": 9, "shortest_Å": 3.23, "mean_Å": 3.37}}, "charge_e": 1.76, "volume_Å³": 5.0, "moment_μB": 0.0}, "host_atoms_displaced_over_1_Å_at_the_start": {}, "rise_in_the_cell's_pressure_on_insertion_GPa": -0.34, "estimated_change_at_a_relaxed_volume_eV": {"solution_energy": 0.0, "barrier": -0.07}, "at_the_top": {"neighbours": {"N": {"count": 1, "shortest_Å": 1.94, "mean_Å": 1.94}, "O": {"count": 2, "shortest_Å": 1.89, "mean_Å": 1.9}, "Ta": {"count": 5, "shortest_Å": 2.8, "mean_Å": 3.14}}, "charge_e": 1.73, "volume_Å³": 5.4, "moment_μB": 0.0}, "moving_most_across_the_top": "the guest", "at_the_end": {"neighbours": {"N": {"count": 1, "shortest_Å": 1.99, "mean_Å": 1.99}, "O": {"count": 3, "shortest_Å": 1.92, "mean_Å": 1.94}, "Ta": {"count": 7, "shortest_Å": 2.78, "mean_Å": 3.24}}, "charge_e": 1.72, "volume_Å³": 4.8, "moment_μB": 0.0}, "jump_Å": 2.74, "neighbours_left_behind": 9, "other_atoms_that_moved_over_1_Å": ["Ta 1.7", "Ta 1.2"], "band": [[0.0, 0.0], [0.0, 0.03], [0.1, 0.27], [0.1, 0.33], [0.1, 0.43], [0.1, 0.42], [0.7, 0.76], [1.2, 1.02], [1.4, 1.18], [2.1, 1.78], [2.7, 1.44]], "other_bands'_tops_eV": ["2.12", "2.50 (unfinished)", "4.31 (unfinished)", "4.43 (unfinished)"], "moved_with_spin": false, "rise_in_the_cell's_pressure_from_start_to_top_GPa": 2.15}}, {"cell": 2, "doubts": ["Some of these results are doubtful; see the notes after them."], "solution_energy_eV": {"r²SCAN": -1.5, "PBEsol": -1.49, "RPBE": -1.15}, "barrier_eV": {"r²SCAN": 2.81, "PBEsol": 2.78, "RPBE": 2.51}, "top_over_the_element_eV": {"r²SCAN": 1.3, "PBEsol": 1.29, "RPBE": 1.36}, "end_over_start_eV": {"r²SCAN": 2.59, "PBEsol": 2.5, "RPBE": 2.4}, "log10_of_the_hop's_rate_per_s": {"100 °C": {"r²SCAN": -25.0, "PBEsol": -24.6, "RPBE": -21.0, "spread": 4.0}, "400 °C": {"r²SCAN": -7.9, "PBEsol": -7.7, "RPBE": -5.6, "spread": 2.3}}, "host_settled_by_eV": {"r²SCAN": 1.29}, "in_r²SCAN": {"start's_distance_from_the_void_Å": 5.3, "at_the_start": {"neighbours": {"O": {"count": 5, "shortest_Å": 1.97, "mean_Å": 2.12}, "Ta": {"count": 9, "shortest_Å": 3.18, "mean_Å": 3.36}}, "charge_e": 1.77, "volume_Å³": 5.4, "moment_μB": 0.0, "atoms_near": "O -0.42 -0.26 -1.91; O -0.97 1.24 1.24; O 1.22 1.58 -0.62; O -2.05 -0.77 0.00; O 2.27 -0.63 0.19; O 0.24 -1.18 2.70; N 1.66 1.11 2.21; Ta 2.72 0.47 -1.58; Ta 2.26 -0.93 2.08; Ta -2.39 -0.64 -2.12; Ta -3.02 1.00 0.95; Ta 1.07 -1.18 -2.92; O -0.83 -3.18 0.72; N -2.99 1.16 -1.23; Ta 2.24 2.46 0.93; Ta 0.57 2.26 -2.55; Ta -1.02 0.41 3.29; O -2.55 -0.63 2.29; N -0.84 3.19 -1.14; Ta -0.89 3.28 0.94; N 1.52 -2.79 -1.63"}, "host_atoms_displaced_over_1_Å_at_the_start": {"N": 2, "Ta": 1}, "rise_in_the_cell's_pressure_on_insertion_GPa": 0.97, "estimated_change_at_a_relaxed_volume_eV": {"solution_energy": 0.06, "barrier": 0.01}, "at_the_top": {"neighbours": {"N": {"count": 3, "shortest_Å": 2.01, "mean_Å": 2.1}, "O": {"count": 1, "shortest_Å": 1.9, "mean_Å": 1.9}, "Ta": {"count": 7, "shortest_Å": 2.53, "mean_Å": 3.04}}, "charge_e": 1.69, "volume_Å³": 4.7, "moment_μB": 0.0, "atoms_near": "O 0.56 -1.81 0.18; N 0.25 1.86 0.72; N -1.86 -0.19 0.75; N -0.96 -0.99 -1.81; Ta 2.06 1.23 -0.81; Ta -1.39 -2.18 -0.08; N 0.49 1.74 -2.05; Ta -1.93 1.87 0.76; O -2.13 1.40 -1.42; O 2.61 0.64 1.25; O 0.21 -0.04 3.01; Ta 0.40 -0.01 -3.08; O -1.28 -2.18 1.99; Ta 2.08 -2.34 -0.94; Ta 0.23 2.01 2.81; Ta -1.85 -0.38 2.95"}, "moving_most_across_the_top": "the guest", "at_the_end": {"neighbours": {"N": {"count": 4, "shortest_Å": 1.99, "mean_Å": 2.06}, "O": {"count": 2, "shortest_Å": 2.1, "mean_Å": 2.12}, "Ta": {"count": 6, "shortest_Å": 2.58, "mean_Å": 2.84}}, "charge_e": 1.7, "volume_Å³": 4.1, "moment_μB": 0.0, "cell's_moment_μB": 0.2}, "jump_Å": 3.44, "neighbours_left_behind": 11, "other_atoms_that_moved_over_1_Å": [], "band": [[0.0, 0.0], [0.1, 0.22], [0.4, 0.55], [1.2, 1.1], [1.9, 2.06], [2.6, 2.94], [3.1, 2.84], [3.4, 2.73]], "other_bands'_tops_eV": ["2.96", "3.30 (unfinished)", "4.49 (unfinished)"], "moved_with_spin": false, "rise_in_the_cell's_pressure_from_start_to_top_GPa": 2.12}, "notes_on_the_results": {"doubts": ["The guest was still finding lower places when its search ended, so fewer ways out of the last were tried.", "The host settled by 1.3 eV around this guest, so its cell is no longer quite the one that other guests met."]}}, {"cell": 3, "barrier_eV": {"r²SCAN": 0.78, "PBEsol": 0.74, "RPBE": 0.77}, "end_over_start_eV": {"r²SCAN": 0.23, "PBEsol": 0.17, "RPBE": 0.2}, "log10_of_the_hop's_rate_per_s": {"100 °C": {"r²SCAN": 2.4, "PBEsol": 2.9, "RPBE": 2.5, "spread": 0.5}, "400 °C": {"r²SCAN": 7.3, "PBEsol": 7.6, "RPBE": 7.4, "spread": 0.3}}, "in_r²SCAN": {"start's_distance_from_the_void_Å": 1.5, "at_the_start": {"neighbours": {"N": {"count": 1, "shortest_Å": 2.09, "mean_Å": 2.09}, "O": {"count": 3, "shortest_Å": 2.02, "mean_Å": 2.14}, "Ta": {"count": 7, "shortest_Å": 3.03, "mean_Å": 3.37}}, "charge_e": 1.75, "volume_Å³": 6.2, "moment_μB": 0.0, "atoms_near": "O 0.58 0.56 -1.84; O -0.85 -1.77 -0.51; N -0.46 1.75 1.05; O -0.56 -0.97 2.09; N 1.37 -2.56 0.60; Ta -1.75 0.75 2.36; N -2.53 0.10 -1.91; Ta -0.79 -0.41 -3.13; O 0.62 -1.83 -2.67; Ta -0.55 -2.95 1.38; Ta -2.90 -1.63 -0.67; O 2.54 2.37 -0.18; Ta 2.16 -2.46 -1.31; Ta -1.89 2.99 0.21; Ta 1.01 3.27 0.94"}, "host_atoms_displaced_over_1_Å_at_the_start": {}, "rise_in_the_cell's_pressure_on_insertion_GPa": -0.27, "estimated_change_at_a_relaxed_volume_eV": {"solution_energy": 0.0, "barrier": 0.0}, "at_the_top": {"neighbours": {"N": {"count": 2, "shortest_Å": 2.19, "mean_Å": 2.26}, "O": {"count": 1, "shortest_Å": 2.01, "mean_Å": 2.01}, "Ta": {"count": 6, "shortest_Å": 3.08, "mean_Å": 3.34}}, "charge_e": 1.75, "volume_Å³": 7.1, "moment_μB": 0.0, "atoms_near": "O -1.46 -0.88 1.07; N -1.28 1.78 0.01; N 0.49 -2.22 -0.48; O 0.94 -1.29 2.15; O 1.91 1.81 1.05; O -1.78 -1.71 -1.59; Ta -2.66 0.84 1.29; O 3.07 -0.39 0.16; Ta -1.48 -2.84 0.26; O 1.65 2.46 -1.33; Ta 2.39 -2.24 0.35; Ta 0.15 3.39 -0.15; Ta -1.04 -1.23 3.10; Ta 1.25 -2.28 -2.39; O -0.34 0.98 -3.39"}, "moving_most_across_the_top": "the guest", "at_the_end": {"neighbours": {"N": {"count": 3, "shortest_Å": 2.16, "mean_Å": 2.2}, "O": {"count": 2, "shortest_Å": 2.0, "mean_Å": 2.01}, "Ta": {"count": 7, "shortest_Å": 2.81, "mean_Å": 3.18}}, "charge_e": 1.74, "volume_Å³": 5.1, "moment_μB": 0.0}, "jump_Å": 3.49, "neighbours_left_behind": 8, "other_atoms_that_moved_over_1_Å": [], "band": [[0.0, 0.0], [0.4, 0.21], [0.9, 0.6], [1.4, 0.81], [2.0, 0.58], [2.5, 0.47], [3.1, 0.44], [3.5, 0.27]], "other_bands'_tops_eV": ["0.81", "0.90 (to no well)", "1.33 (unfinished)"], "proposed_paths_that_gave_no_band": 1, "moved_with_spin": false, "rise_in_the_cell's_pressure_from_start_to_top_GPa": -0.1}}, {"cell": 3, "solution_energy_eV": {"r²SCAN": -1.22, "PBEsol": -1.24, "RPBE": -0.68}, "barrier_eV": {"r²SCAN": 0.55, "PBEsol": 0.57, "RPBE": 0.56}, "top_over_the_element_eV": {"r²SCAN": -0.67, "PBEsol": -0.67, "RPBE": -0.11}, "end_over_start_eV": {"r²SCAN": -0.23, "PBEsol": -0.17, "RPBE": -0.2}, "log10_of_the_hop's_rate_per_s": {"100 °C": {"r²SCAN": 5.4, "PBEsol": 5.2, "RPBE": 5.3, "spread": 0.2}, "400 °C": {"r²SCAN": 9.0, "PBEsol": 8.9, "RPBE": 8.9, "spread": 0.1}}, "in_r²SCAN": {"start's_distance_from_the_void_Å": 3.0, "at_the_start": {"neighbours": {"N": {"count": 3, "shortest_Å": 2.16, "mean_Å": 2.2}, "O": {"count": 2, "shortest_Å": 2.0, "mean_Å": 2.01}, "Ta": {"count": 7, "shortest_Å": 2.81, "mean_Å": 3.18}}, "charge_e": 1.74, "volume_Å³": 5.1, "moment_μB": 0.0, "atoms_near": "O 1.15 -0.26 1.62; O 1.87 0.15 -0.74; N -0.54 2.09 -0.09; N -1.68 -0.81 1.18; N -1.40 0.26 -1.71; Ta 0.05 1.82 -2.15; Ta -2.73 -0.87 -0.70; Ta -0.41 -0.65 2.91; O 0.85 -2.96 0.31; Ta 3.02 0.29 0.93; O -1.70 -2.67 -0.72; Ta -1.12 -2.91 1.25; Ta -1.86 2.38 1.54; O 2.49 2.29 0.46; N -0.56 1.69 3.00; Ta 1.85 -2.30 1.97"}, "host_atoms_displaced_over_1_Å_at_the_start": {}, "rise_in_the_cell's_pressure_on_insertion_GPa": 0.23, "estimated_change_at_a_relaxed_volume_eV": {"solution_energy": 0.0, "barrier": 0.0}, "at_the_top": {"neighbours": {"N": {"count": 2, "shortest_Å": 2.19, "mean_Å": 2.26}, "O": {"count": 1, "shortest_Å": 2.01, "mean_Å": 2.01}, "Ta": {"count": 6, "shortest_Å": 3.08, "mean_Å": 3.33}}, "charge_e": 1.75, "volume_Å³": 7.1, "moment_μB": 0.0, "atoms_near": "O -1.46 -0.88 1.07; N -1.28 1.78 0.01; N 0.49 -2.22 -0.48; O 0.94 -1.28 2.15; O 1.91 1.81 1.05; O -1.78 -1.71 -1.59; Ta -2.66 0.85 1.29; O 3.07 -0.39 0.16; Ta -1.48 -2.83 0.26; O 1.65 2.46 -1.33; Ta 2.39 -2.24 0.35; Ta 0.15 3.39 -0.15; Ta -1.04 -1.23 3.10; Ta 1.25 -2.28 -2.39; O -0.34 0.99 -3.39"}, "moving_most_across_the_top": "the guest", "at_the_end": {"neighbours": {"N": {"count": 1, "shortest_Å": 2.09, "mean_Å": 2.09}, "O": {"count": 3, "shortest_Å": 2.02, "mean_Å": 2.13}, "Ta": {"count": 7, "shortest_Å": 3.04, "mean_Å": 3.37}}, "charge_e": 1.75, "volume_Å³": 6.2, "moment_μB": 0.0}, "jump_Å": 3.49, "neighbours_left_behind": 9, "other_atoms_that_moved_over_1_Å": [], "band": [[0.0, 0.0], [0.7, 0.17], [1.3, 0.19], [1.9, 0.24], [2.5, 0.54], [2.9, 0.34], [3.3, -0.05], [3.5, -0.27]], "other_bands'_tops_eV": ["0.54", "0.77 (unfinished)", "0.79 (unfinished)"], "moved_with_spin": false, "rise_in_the_cell's_pressure_from_start_to_top_GPa": -0.6}}], "run_times": ["a search for paths on the learned potential PET-MAD-S 1.6 (113 atoms): 2,471 s on 16 vCPUs (AMD EPYC).", "r²SCAN relaxations and elastic bands in our DFT code, for a guest in a void, 16 runs (113 atoms): 41 to 284 s each on one H100.", "searches for saddles and their ends with a learned potential, and not DFT, 9 runs (113 atoms): 27 to 177 s each on one shared H100.", "searches for lower electronic states, and single points in r²SCAN, PBEsol and RPBE, in our DFT code, 8 runs (112 to 113 atoms): 52 to 228 s each on one H100.", "a search for paths on the learned potential PET-MAD-S 1.6 (113 atoms): 2,727 s on 4 vCPUs (AMD EPYC).", "r²SCAN relaxation of an element's crystal in our DFT code (2 atoms): 9 s on 8 vCPUs (AMD EPYC).", "PBEsol relaxation of an element's crystal in our DFT code (2 atoms): 7 s on 8 vCPUs (AMD EPYC).", "RPBE relaxation of an element's crystal in our DFT code (2 atoms): 52 s on 8 vCPUs (Intel Xeon).", "searches for lower electronic states, and single points in r²SCAN, PBEsol and RPBE, in our DFT code, 2 runs (112 atoms): 53 to 59 s each on one H200."]}